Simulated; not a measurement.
{"formula": "Tl2InUTe4", "space_group": "P2/m", "property": "plasma frequency and Fermi velocity", "method": {"name": "r²SCAN+rVV10", "program": "The DFT code and BoltzTraP2 26.3.1", "known_error": "In our tests on 28 metals, its plasma frequencies missed the measured ones by 13% in the median and were mostly too high, most of all in the magnets Fe and FeSn, at 1.7 and 2.6 times the measured."}, "notes": ["BoltzTraP2 interpolated the bands from 288 irreducible k-points. The sums over the Fermi surface are at 300 K, without spin–orbit coupling. The plasma frequency is Drude's, unscreened. All electrons are taken to have one mean free path λ, which isn't calculated. Correlations that make electrons heavier are left out.", "In reality an actinide's 5f bands are much changed by spin–orbit coupling and by correlation, which are left out, so these figures are only a rough guide wherever those bands reach the Fermi level.", "These are the figures of the magnetic order that is given, and can change much with that order.", "The remaining notes are on the crystal's structure and ground state.", "A partly filled 5f shell has several states in r²SCAN, and a calculation can end in one that is up to 0.1 eV per atom above the lowest, with another gap and another ranking of the magnetic orders. In our tests, r²SCAN's volumes for metals with moments on uranium ran from 4% too small to 7% too large.", "DFT can miss strong correlation in the 5f bands of uranium, so the real states at the Fermi level may be quite different.", "r²SCAN+rVV10 can give a metal moments that are too large, or that the real one lacks, and can choose the wrong order."], "caution": "The crystal's structure or ground state is in some doubt; see the notes after the results.", "structure": {"cell": {"a": 7.872, "b": 4.329, "c": 8.44, "beta": 107.71}, "sites": [["Tl", "1a", 0, 0, 0], ["Tl", "1e", 0.5, 0.5, 0], ["In", "1f", 0, 0.5, 0.5], ["U", "1g", 0.5, 0, 0.5], ["Te", "2m", 0.2306, 0, 0.71], ["Te", "2n", 0.2612, 0.5, 0.279]], "relaxed_in": "r²SCAN+rVV10", "starting_structure": "a calculated one from the Alexandria database"}, "values": {"plasma_frequency_eV": 1.48, "rms_fermi_velocity_1e5_m_per_s": 3.13, "resistivity_times_mean_free_path_1e-16_ohm_m2": 81.3, "lowest_plasma_frequency_eV": 0.67, "highest_plasma_frequency_eV": 2.05, "resistivity_times_mean_free_path_along_best_axis_1e-16_ohm_m2": 43.8, "resistivity_times_mean_free_path_along_worst_axis_1e-16_ohm_m2": 306}, "ground_state": {"method": "r²SCAN+rVV10", "program": "dft", "energy_above_hull_meV_per_atom": 58, "magnetic_order": "antiferromagnetic"}, "notes_on_the_results": {"notes": ["The plasma frequency is 2.05 eV along b, 1.39 at 9° from [101] and 0.67 at 4° from [10−1], with a root mean square of 1.48. On their own k-mesh, these sums have 0.29 states per eV and atom at the Fermi level.", "The resistivity times λ is 43.8 × 10⁻¹⁶ Ω m² along b, 92.6 at 4° from [101] and 306 along [10−1], with a harmonic mean of 81.3.", "The remaining notes are on the crystal's structure and ground state.", "The ground state's moments on uranium are the spins alone, without the orbital moments that spin–orbit coupling brings. The real moments on uranium, and their order, may be quite different, and in many such metals they vanish."]}, "run_times": {"this_property": ["r²SCAN+rVV10 single point with band energies, 5 runs (16 atoms, 160 k-points, spin-polarised): from 8.5 min (bands at 44 k-points) to 18 min (bands at 288 k-points) on 16 vCPUs (Intel Xeon), summing to 72 min.", "BoltzTraP2, band interpolation and Boltzmann transport, 3 runs (16 atoms, 10 bands): from 2 s (44 irreducible k-points) to 2 s (288 irreducible k-points) on 4 vCPUs (AMD EPYC), summing to 6 s.", "Together these used 19 vCPU-hours."]}}